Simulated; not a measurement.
{"formula": "Ba4RhSbO8", "space_group": "Cmmm", "property": "point defect", "of": {"defect": "interstitial Sb"}, "method": {"name": "HSE06 supercell at one k-point, with the atoms held where r²SCAN left them after a search in PBEsol, and corrected for its size", "program": "VASP 6.6.1, with our DFT code for the band gap and the permittivities, and pydefect 0.10.1 for the correction"}, "notes": ["Charges from +3 to +1 were calculated, in a supercell of 84 atoms whose images lie 11.5 Å apart. There, at one mean-value k-point, away from Γ, VASP relaxed twelve defect structures with PBEsol, and then, with r²SCAN, the best at each charge that the defect held. A relaxation stops, often at its first step in the second functional, once it is predicted to gain under 4 meV more in the first or 8 meV in the second, and that gain is counted. One that runs out of steps may have up to 50 meV left. The size correction (after Kumagai and Oba) uses a static permittivity of 12.8 to 15.8 by axis.", "The search stops at a charge of +3, though the defect has more electrons to lose. So a level may be missing where the Fermi level is low.", "Each charge's spin was chosen at a k-point that splits degenerate levels, and in PBEsol unless another came close there, so a higher one may be the true one. Only its likeliest places were calculated, so a lower one may have been missed. Only the nearest neighbours are listed, so longer bonds may be left out."], "caution": "Some of these results are doubtful; see the notes after them.", "structure": {"cell": {"a": 5.76, "b": 13.321, "c": 5.76}, "sites": [["Ba", "4i", 0, 0.3535, 0], ["Ba", "4j", 0, 0.144, 0.5], ["Rh", "2a", 0, 0, 0], ["Sb", "2c", 0.5, 0, 0.5], ["O", "4i", 0, 0.158, 0], ["O", "4j", 0, 0.3509, 0.5], ["O", "8o", 0.2535, 0, 0.2576]], "relaxed_in": "r²SCAN", "starting_structure": "a guess, made by putting other elements into another crystal's structure, and relaxing or resizing it with learned potentials"}, "values": {"host_band_gap_eV": 1.84, "stable_charges": null, "transition_levels": [{"charges": "+3/+2", "above_valence_band_eV": 1.08, "below_conduction_band_eV": 0.76}, {"charges": "+2/+1", "above_valence_band_eV": null, "below_conduction_band_eV": null}, {"charges": "+1/0", "above_valence_band_eV": null, "below_conduction_band_eV": null}]}, "ground_state": {"method": "r²SCAN", "program": "our DFT code", "energy_above_hull_meV_per_atom": 0, "magnetic_order": "none"}, "notes_on_the_results": {"notes": ["VASP then ran HSE06 on three of the defect's structures and on the perfect cell, with the atoms held. Those are the states that were stable in r²SCAN or might become so, and the hybrid hasn't tested any other charge. The valence-band top is the perfect cell's highest level, moved by r²SCAN's step from its k-point to the true top, and the gap of 1.8 eV is HSE06's by our DFT code. These values leave out spin–orbit coupling, which narrows the ground state's gap by 0.02 eV.", "As the Fermi level rises through the gap, the defect's charge seems to go from +3 to +2, then +1, then 0. (+3/+2) lies 1.08 eV above the valence-band top and 0.76 eV below the conduction-band bottom. (+2/+1) isn't settled: at a charge of +1, a further electron may well be held like the one before it, but this method can't show by how much. (+1/0) isn't settled: at a charge of +1, a further electron may well be held like the one before it, but this method can't show by how much. It isn't known whether the defect can turn negative.", "Counting from the valence-band top, the study from r²SCAN's energies, in the same gap, has (+3/+2) at 1.02 eV; (+2/+1) not settled; (+1/0) not settled. Not all of that study's levels are settled.", "At a charge of +3, it has 4 O at 1.98 to 2.26 Å, and one Ba atom has moved 1.1 Å away from it. At a charge of +2, with one unpaired electron and 70% of the atoms' spin on one Rh, it has 3 O at 1.97 to 2.09 Å, and one Ba atom has moved 1.7 Å away from it.", "At a charge of +2, HSE06 leaves a force of 1.0 eV/Å, net of any in the perfect cell, on an atom, so that state might gain up to some tenths of an eV by relaxing.", "These further numbers aren't settled. By HSE06's own states, at +3, +2 and +1, (+2/+1) lies 0.17 eV inside the conduction band. The energy of so spread an electron depends on the cell. At its one k-point, the perfect crystal's lowest empty level lies 0.23 eV above the conduction-band bottom, and the electron gains up to 0.10 eV by exchange with itself.", "The remaining notes are on the crystal's structure and ground state.", "In our tests on compounds of Rh, Ir, Pd, Pt or Au with oxygen or a halogen, so narrow a gap in r²SCAN was typically 45 to 65% narrower than HSE06's, which may itself be too wide."], "on_the_method": {"known_error": "This sort of defect wasn't checked systematically, but donors' levels deeper than 0.1 eV were 0.3 eV from measured ones on average, and anion vacancies' 0.5 eV."}}, "run_times": {"this_property": ["Our DFT code, r²SCAN single point (14 atoms, 48 k-points): 5 s on 4 vCPUs (AMD EPYC).", "Our DFT code, HSE06 single point with band energies (14 atoms, 90 k-points, bands at 4 k-points): 2.3 min on 16 vCPUs (Intel Xeon).", "Our DFT code, r²SCAN single point with band energies (14 atoms, 90 k-points, bands at 4 k-points): 10 s on 4 vCPUs (AMD EPYC).", "Our DFT code, r²SCAN DFPT Γ-point phonons, permittivity and Born charges with their ground state (14 atoms, 200 k-points, further k-points of its own for the field's response): 98 s on 16 vCPUs (AMD EPYC).", "pydefect, finite-size charge corrections, 18 runs: 1 to 3 s each on 4 vCPUs, summing to 38 s.", "Its runs, timed or not, include those on the perfect crystal, and the semilocal search for the defect's structures."]}}